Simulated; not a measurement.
{"material": "amorphous Sn₇₃Al₂₇ oxide", "nominal_atomic_percent": {"Al": 9.42, "O": 65.1, "Sn": 25.48}, "how_its_cells_were_made": "The learned potential PET-MAD-S 1.6 cooled 6 melts of about 102 atoms (starting temperature 3400 to 3900 K) at 75 to 86 K/ps, with its pressure corrected to DFT's, to 45% of their starting temperature, and then to 300 K in a few ps. VASP, in r²SCAN+rVV10 without spin, then relaxed each glass's atoms and volume at 0 K. Springs kept the hot anions from pairing. So fast a quench leaves more disorder than a real glass has, and the composition may really crystallise or unmix.", "cell": "Number 3 of 6. One cell's values scatter about the glass's.", "atoms_in_the_cell": {"Al": 10, "O": 67, "Sn": 26}, "structure": {"method": "A learned potential's quench, last relaxed in r²SCAN+rVV10 by our DFT code.", "cubic_cell_side_angstrom": 10.749, "positions_angstrom": {"Al": [[7.71, 10.27, 10.31], [8.49, 3.28, 6.96], [0.51, 6.48, 2.74], [7.78, 5.97, 5.57], [5.33, 9.15, 1.02], [10.27, 1.19, 6.79], [3.2, 5.02, 1.78], [6.08, 1.38, 1.55], [4.43, 3.39, 10.19], [3.65, 8.0, 6.32]], "O": [[8.25, 4.8, 0.63], [7.98, 7.58, 6.43], [7.26, 2.61, 1.27], [4.3, 7.45, 1.42], [10.38, 8.33, 5.09], [0.13, 10.58, 3.12], [0.55, 7.43, 8.06], [5.82, 8.97, 2.72], [9.16, 2.78, 3.15], [2.97, 10.46, 9.45], [9.55, 0.34, 1.03], [0.81, 9.01, 0.27], [5.86, 8.19, 10.29], [5.68, 0.86, 8.27], [10.31, 6.15, 10.55], [5.02, 8.7, 7.41], [5.74, 1.03, 3.24], [8.47, 8.84, 0.37], [0.47, 1.95, 8.25], [8.72, 5.16, 4.27], [9.92, 2.91, 5.94], [10.65, 10.22, 8.75], [3.09, 6.26, 6.5], [9.11, 10.64, 6.21], [1.84, 3.71, 6.1], [3.6, 2.95, 4.15], [7.43, 4.75, 6.81], [3.83, 5.62, 3.35], [1.86, 6.21, 1.46], [1.27, 8.22, 2.87], [9.78, 7.27, 2.08], [6.16, 3.48, 9.44], [7.57, 9.74, 8.59], [7.06, 2.29, 6.05], [2.89, 10.7, 4.03], [4.85, 3.97, 6.03], [2.11, 8.09, 5.3], [3.86, 4.32, 8.62], [8.42, 9.39, 3.21], [1.01, 4.61, 9.14], [4.39, 4.96, 0.42], [0.99, 2.49, 3.7], [6.12, 3.85, 3.41], [2.99, 2.41, 9.75], [2.64, 9.3, 7.27], [0.86, 0.5, 5.76], [10.13, 2.85, 0.29], [8.21, 6.83, 9.19], [4.68, 0.77, 5.66], [0.98, 5.68, 4.4], [8.75, 1.7, 7.72], [3.66, 9.92, 1.23], [6.72, 9.97, 5.52], [10.03, 5.64, 6.61], [2.95, 1.65, 7.12], [5.6, 6.31, 8.46], [8.94, 4.02, 8.67], [6.24, 6.3, 4.88], [4.47, 8.27, 4.74], [6.31, 10.62, 0.62], [8.32, 1.15, 9.94], [1.18, 1.07, 0.74], [2.81, 7.64, 9.93], [4.65, 2.07, 0.76], [6.96, 6.34, 2.05], [10.59, 4.83, 2.34], [2.21, 3.67, 1.29]], "Sn": [[9.99, 5.81, 8.61], [0.62, 4.52, 0.45], [10.58, 1.64, 2.24], [3.25, 4.81, 5.13], [1.21, 9.63, 4.48], [5.66, 4.46, 7.73], [3.07, 0.9, 0.31], [2.09, 3.21, 8.12], [5.57, 2.5, 4.72], [4.53, 6.69, 10.14], [6.81, 7.97, 8.14], [10.44, 1.06, 9.93], [5.45, 7.03, 3.28], [8.05, 3.13, 10.24], [10.44, 3.97, 4.32], [5.06, 10.12, 4.24], [2.39, 1.69, 5.12], [8.43, 6.82, 0.56], [1.47, 9.02, 8.99], [9.89, 9.27, 1.86], [7.27, 0.49, 7.09], [8.52, 9.12, 5.11], [2.39, 8.23, 1.19], [7.8, 4.28, 2.55], [4.03, 0.0, 7.68], [0.75, 6.91, 6.1]]}}, "density": {"method": "The volume that VASP's r²SCAN+rVV10 gave after the learned potential's quench.", "known_error": "It was 4% from the measured density (root mean square) in 45 oxide glasses and dense films.", "g_per_cm3": 5.92}, "thermal_conductivity": {"method": "Calculated by the harmonic theory of Allen and Feldman, in r²SCAN+rVV10 without spin, by our plane-wave PAW DFT code. That relaxed the cell's atoms again at its volume, to 0.003 eV/Å, and found its force constants by perturbation theory, at 500 eV and Γ. They were interpolated to 4×4×4 wavevectors, with the long-ranged forces of the Born charges. A mode's diffusivity sums its couplings to the others by the heat flux, and we gave that sum's delta function a Gaussian's standard deviation of 1.2 meV, which is four spacings of the lower half of the modes. The modes have Bose–Einstein statistics, and the structure is frozen at every temperature. Anharmonicity, the long free paths of sound waves, any electrons' heat and a film's interfaces are left out.", "known_error": "It usually reads low, and it failed its check on films. For about 55 bulk oxide glasses at room temperature, it gave a median 0.8 of the measured value, and 0.65 to 1.1 for eight in ten. About a quarter of those were measured as diffusivities, which we multiplied by our own heat capacities. For 19 oxide and nitride films the median was 0.8 too, but that range was 0.5 to 1.6, and it predicted the changes between one laboratory's films no better than assuming none. In–Zn and In–Ga–Zn oxides read 0.45 to 0.75, and no oxide of Hf or Zr could be checked. Other temperatures are nearly unchecked, and the cold values can be much lower still, as Si₃N₄'s was at 100 K.", "at_300_k_w_per_m_k": 0.865, "along_x_y_and_z_at_300_k_w_per_m_k": [0.821, 0.921, 0.853], "by_temperature_w_per_m_k": {"100 K": 0.43, "150 K": 0.593, "200 K": 0.713, "250 K": 0.801, "300 K": 0.865, "400 K": 0.946, "500 K": 0.991, "600 K": 1.02}}, "dielectric_response": {"method": "Perturbation theory in r²SCAN+rVV10 by our DFT code, on a shifted 2×2×2 mesh, with the ions' part from the harmonic modes at Γ. One soft mode can dominate that part in a cell.", "known_error": "These weren't themselves checked against measurements. In 356 oxide cells both constants were a median 2% above those of a method in VASP, whose static constant erred by about 25% against measured oxides. That one was 1.6 to 1.8 times too high for five of nine films with much La or Zr, and only 0.4 to 0.6 of the four highest measured constants, those of Nb₂O₅, SrTa₂O₆, LaLuO₃ and a bismuth borate.", "electronic_dielectric_constant": 3.97, "static_dielectric_constant": 13.2, "mean_born_charges_e": {"Al": 3.0, "O": -2.03, "Sn": 4.08}}, "run_times": ["r²SCAN+rVV10 relaxation, perturbation theory with a field and Allen–Feldman sums in our DFT code (103 atoms): 593 s on 16 vCPUs (AMD EPYC)."]}